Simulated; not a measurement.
{"formula": "VRe", "space_group": "Pm-3m", "property": "orbital make-up of the electronic states", "method": {"name": "r²SCAN, with Löwdin's projections of the states", "program": "our DFT code", "known_error": "In our tests on 61 crystals, our DFT code and VASP agreed within 0.05 eV on a centre and 1 point on a share nine times in ten, but another choice of orbitals often changes a share by 10 to 60% of itself, and typically moves a centre by 0.1 eV, or by 0.3 for an early metal's d and 0.7 for a metal's p."}, "notes": ["Our DFT code projects the states on free atoms' orbitals, made orthogonal by Löwdin's method, and our own script averages over energy, so counts and shares are approximate.", "A shell's centre is the mean energy of the middle 80% of its filled states, over all its element's atoms, and its marks are the means around their 10% and 90% points. Its count includes its share of the bonds, so a formally empty shell has one too.", "Energies are from the Fermi level, and states are counted down to −12 eV, or −17 for V 3d. A shell may have gaps between its marks, so its centre is a mean and needn't be a level. Weight in a distant band can pull a mark far out, and the centre too.", "Densities of states are of both spins, and are converged to about 5%, except beside narrow peaks and in dips. Those at the Fermi level are averaged over about 0.1 eV, so beside a steep edge they take in its tail.", "The rest of the states lies in shells that aren't named, such as most elements' outer s, or in no orbital, as between the atoms. Most metals' empty p shells aren't projected on, so their neighbours' counts and shares take in part of that weight.", "These states are calculated without spin–orbit coupling, which would split Re 5d."], "structure": {"cell": {"a": 3.021}, "sites": [["V", "1a", 0, 0, 0], ["Re", "1b", 0.5, 0.5, 0.5]], "relaxed_in": "r²SCAN", "starting_structure": "a calculated one from the Open Quantum Materials Database"}, "values": {"filled_shells": {"V 3d": {"electrons_per_atom": 3.9, "centre_eV": -2.6, "lower_mark_eV": -4.8, "upper_mark_eV": -1.0}, "Re 5d": {"electrons_per_atom": 6.0, "centre_eV": -3.1, "lower_mark_eV": -5.1, "upper_mark_eV": -1.2}}, "states_at_the_fermi_level_per_eV_per_atom": 0.43, "mean_states_per_eV_per_atom_in_ranges_from_the_fermi_level": {"−1.5 to 0 eV": 0.67, "−0.3 to 0 eV": 0.47, "0 to 0.3 eV": 0.34, "0 to 1.5 eV": 0.93}, "shares_at_the_fermi_level_percent": {"Re 5d": 45, "V 3d": 41, "the rest": 15}, "states_at_the_fermi_level_per_eV_per_atom_of_its_element": {"V 3d": 0.35, "Re 5d": 0.39}}, "ground_state": {"method": "r²SCAN", "program": "our DFT code", "energy_above_hull_meV_per_atom": 0, "magnetic_order": "none"}, "notes_on_the_results": {"notes": ["Within 1.5 eV of the Fermi level the density of states, per eV and atom and averaged over about 0.1 eV, is highest (1.68) at −1.45 eV. Within 1.5 eV of the Fermi level it is lowest (0.33) at +0.15 eV."]}, "run_times": {"this_property": ["Our DFT code, r²SCAN single point with density of states (2 atoms, 12×12×12 k-mesh, 22×22×22 k-mesh for the density of states): 9 s on 4 vCPUs (Intel Xeon)."]}}